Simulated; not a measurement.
{"formula": "HgIn4As4Se", "space_group": "R3m", "property": "lattice thermal conductivity", "of": {"temperature_K": 300}, "method": {"name": "the phonons' Boltzmann equation with three-phonon, four-phonon and isotope scattering but none by electrons, and wave-like tunnelling between branches, on forces from r²SCAN+rVV10", "program": "The DFT code, phono3py 4.13 and FourPhonon 1.3, with our own scripts for the force constants", "known_error": "In our test of r²SCAN near 300 K on 44 crystals that are bonded in three dimensions, it lay typically 13% above single crystals' measured values and 50% above polycrystals', and one in ten was off by a factor of 2. None of those was a metal or a magnet, or held hydrogen."}, "notes": ["The crystal is taken as perfectly ordered, and any mixing of its elements on one kind of site, as in a solid solution, would usually lower the conductivity, and greatly if their masses differ widely.", "The conductivity is a mean over directions, for the perfect lattice as it is at 0 K, whether or not that survives to this temperature.", "The force constants were fitted to the forces in 142 randomly displaced supercells, without the long-range forces of Born charges, which need a gap.", "The strongest bonds set the cubic forces' share, which says little of a loosely held atom.", "The carriers' medians are weighted by the heat that each mode carries, and that of the free path needn't be the product of the other two. These medians follow whichever modes still carry the heat, so more scattering can raise them.", "The carriers' speed along a direction is only its part that way, and the figures that name no direction are of the mean.", "Branches are counted from the lowest at each wavevector.", "The phonons' mesh has 867 wavevectors, and a listed mode's share of the heat is that of all its equivalent wavevectors together. The modes nearest Γ also stand for the longer waves that the mesh misses, so their shares, and those of the lowest frequencies, depend on the mesh. The four-phonon rates are sampled at random, so the lifetime and share of a mode that is scattered mostly that way can be far off.", "Tunnelling between branches is in the conductivity, and is left out of the shares of the heat and of the medians.", "The grains' walls are taken to scatter every phonon. The values by axis within one grain have the bulk crystal's tunnelling.", "The heat capacity and the diffusivity too are the vibrations' alone.", "The supercells' electrons are smeared by 0.2 eV, which weakens any anomaly that comes from the Fermi surface.", "Wavevectors q are in the reciprocal axes of the conventional cell.", "The values leave out spin–orbit coupling."], "caution": "The crystal's structure or ground state is in some doubt; see the notes after the results.", "structure": {"cell": {"a": 4.304, "c": 52.931}, "sites": [["Hg", "3a", 0, 0, 0], ["In", "3a", 0, 0, 0.1972], ["In", "3a", 0, 0, 0.3978], ["In", "3a", 0, 0, 0.5965], ["In", "3a", 0, 0, 0.7975], ["As", "3a", 0, 0, 0.0483], ["As", "3a", 0, 0, 0.2471], ["As", "3a", 0, 0, 0.4477], ["As", "3a", 0, 0, 0.8474], ["Se", "3a", 0, 0, 0.6458]], "relaxed_in": "r²SCAN+rVV10", "starting_structure": "a calculated one, made by putting other elements into a structure from the Materials Project or the Crystallography Open Database and relaxing it with the learned potential PET-OMat"}, "values": {"conductivity_W_per_m_K": 2.9, "conductivity_by_axis_W_per_m_K": {"a": 3.6, "b": 3.6, "c": 1.3}, "isotopically_pure_conductivity_W_per_m_K": 2.9, "conductivity_in_100_nm_grains_W_per_m_K": 2.2, "conductivity_by_axis_within_one_100_nm_grain_W_per_m_K": {"a": 2.8, "b": 2.8, "c": 0.79}, "frequency_below_which_heat_is_carried_in_100_nm_grains_cm-1": {"50%": 53, "90%": 114}, "percent_of_heat_by_the_lowest_three_branches_in_100_nm_grains": 11, "lattice_thermal_diffusivity_mm2_per_s": 2.1, "isochoric_heat_capacity_MJ_per_m3_K": 1.4, "heat_carriers": {"median_free_path_nm": 26, "median_speed_km_per_s": 1.6, "median_lifetime_ps": 16, "percent_of_heat_capacity_that_carries_half_the_heat": 3.2}, "heat_carriers_along_the_best_direction": {"median_speed_km_per_s": 1.4, "median_lifetime_ps": 16, "percent_of_heat_capacity_that_carries_half_the_heat": 2.2}, "heat_carriers_along_the_worst_direction": {"median_speed_km_per_s": 1.6, "median_lifetime_ps": 24, "percent_of_heat_capacity_that_carries_half_the_heat": 0.17}, "frequency_below_which_heat_is_carried_cm-1": {"50%": 51, "90%": 99}, "percent_of_heat_by_frequency_cm-1": {"0 to 20": 10, "20 to 40": 20, "40 to 60": 40, "60 to 80": 15, "80 to 100": 6, "100 to 120": 3, "120 to 140": 3, "over 140": 3}, "percent_of_heat_by_branch": {"1": 5, "2": 6, "3": 4, "4": 9, "5": 11, "6": 6, "7 to 30": 59}, "modes_that_carry_the_most_heat": [{"branch": 1, "at": "q = (1/17, 0, 0)", "equivalent_wavevectors": 6, "frequency_cm-1": 9, "speed_km_per_s": 1.9, "lifetime_ps": 130, "percent_of_heat": 2.8}, {"branch": 5, "at": "q = (0, 0, 1)", "equivalent_wavevectors": 2, "frequency_cm-1": 26, "speed_km_per_s": 4.1, "lifetime_ps": 54, "percent_of_heat": 2.5}, {"branch": 2, "at": "q = (1/17, 0, 0)", "equivalent_wavevectors": 6, "frequency_cm-1": 10, "speed_km_per_s": 1.9, "lifetime_ps": 120, "percent_of_heat": 2.5}, {"branch": 8, "at": "q = (1/17, 1/17, 1)", "equivalent_wavevectors": 12, "frequency_cm-1": 44, "speed_km_per_s": 3.2, "lifetime_ps": 24, "percent_of_heat": 2.3}, {"branch": 7, "at": "q = (0, 1/17, 1)", "equivalent_wavevectors": 6, "frequency_cm-1": 34, "speed_km_per_s": 3.4, "lifetime_ps": 29, "percent_of_heat": 2.0}, {"branch": 6, "at": "q = (1/17, 0, 1)", "equivalent_wavevectors": 6, "frequency_cm-1": 31, "speed_km_per_s": 3.1, "lifetime_ps": 24, "percent_of_heat": 1.4}, {"branch": 2, "at": "q = (2/17, 0, 0)", "equivalent_wavevectors": 6, "frequency_cm-1": 18, "speed_km_per_s": 1.9, "lifetime_ps": 72, "percent_of_heat": 1.2}, {"branch": 7, "at": "q = (1/17, 1/17, 0)", "equivalent_wavevectors": 6, "frequency_cm-1": 39, "speed_km_per_s": 3.5, "lifetime_ps": 18, "percent_of_heat": 1.1}], "heat_capacity_weighted_anharmonic_linewidth_percent_of_frequency": 2.5, "cubic_forces_at_classical_thermal_displacements_percent_of_harmonic": 20, "four_phonon_percent_of_heat_carrying_phonons_scattering": 30, "tunnelling_percent_of_conductivity": 3}, "ground_state": {"method": "r²SCAN+rVV10", "program": "dft", "energy_above_hull_meV_per_atom": 10, "magnetic_order": "none"}, "notes_on_the_results": {"notes": ["In r²SCAN+rVV10 the crystal has no gap, or one of under 0.1 eV. Heat that electrons carry, which is most of a good metal's, is left out, and so is their scattering of phonons. In our test, InAs, InSb and black phosphorus, whose calculated gaps are under 0.1 eV, came within 13% of their measured conductivities. Cu, TiC and θ-TaN came within 15% of the lattice's part in published calculations that have that scattering, but W was 4 times as high. Al was about 2 to 3.5 times as high as published even without it. TiN, HfN, TaC and NbC, which were checked for their high values, were 4 to 9 times as high as published lattice parts.", "The conductivity would be 55% higher without four-phonon scattering, and 2% lower in the relaxation-time approximation.", "Our own correction for the longest sound waves, which phono3py's mesh samples poorly, gives 6% of the conductivity.", "Tunnelling isn't calculated again for the mean values without four-phonon scattering, with one isotope of each element and in grains, but is held at 0.09 W/(m K).", "By the fitted force constants, the lowest optical mode at Γ is 20 cm⁻¹, moving the atoms mostly perpendicular to c, with 62% of its kinetic energy on Hg, 17% on In, 11% on Se and 10% on As; and the lowest mode of the waves that double the cell, at q = (0, 0, 3/2), is 15 cm⁻¹, moving the atoms mostly perpendicular to c, with 64% of its kinetic energy on Hg, 17% on Se and 11% on In. Under 40 cm⁻¹ the fit can be off by tens of cm⁻¹, and can hide a weak instability.", "A separate calculation of its harmonic spectrum, by frozen waves, found no imaginary mode at its own wavevectors.", "The remaining notes are on the crystal's structure and ground state.", "The ground state's bands, in r²SCAN+rVV10, touch or overlap only slightly, and that functional can close a real gap."]}, "run_times": {"this_property": ["Drawing of randomly displaced supercells: 1 s on 4 vCPUs (AMD EPYC).", "r²SCAN+rVV10 single point, 146 runs: from 23 s (30 atoms, 36 k-points) to 2.6 min (50 atoms, 24 k-points) on 16 vCPUs, summing to 2.1 h.", "phono3py and FourPhonon, phonon Boltzmann transport with three-phonon scattering and randomly sampled four-phonon processes, after a fit of force constants to given forces (10 atoms, 867 three-phonon q-points): 4.1 min on 16 vCPUs (AMD EPYC).", "Together these used 34 vCPU-hours."]}}